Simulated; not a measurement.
{"formula": "SrCuScS3", "space_group": "P2_1/m", "property": "relaxed structure and formation energy", "method": {"name": "r²SCAN", "program": "dft", "known_error": "On compounds other than oxides and halides in our tests, it missed measured formation enthalpies by 0.06 eV per atom and volumes by 1.6% on average. Its competing phases and elements may have used any of our builds. Put on one zero, their energies agreed within 0.13 meV per atom in nine of ten, but about one magnetic run in fifty ended in another state."}, "notes": ["A learned potential took the relaxation's first steps, and DFT finished it. No distortion of lower symmetry was looked for, except any that an order of spins or orbitals brings, so the crystal may be unstable against one.", "The hull is built from a list of measured and predicted phases of these elements, in the same method. Most of those were relaxed by a learned potential and then loosely by DFT, which in a few left the potential's cell as it was.", "In our tests the cohesive energies of 22 transition metals missed by 0.4 eV per atom on average, and a compound carries its elements' errors in proportion.", "A label such as S1 counts that element's sites, in the structure's order.", "r²SCAN puts Cu's and Ag's filled d levels too high, so such a compound's gap is typically 0.6 to 1.1 eV too narrow, and can close."], "values": {"formation_energy_eV_per_atom": -1.847, "energy_above_hull_meV_per_atom": 16, "cohesive_energy_eV_per_atom": 4.94, "band_gap_eV": 0.71, "gap_is_direct": false, "least_direct_gap_eV": 0.75, "density_g_per_cm3": 3.88, "volume_Å3_per_atom": 20.82, "magnetic_order": "none", "dimensions_of_bonding": 3, "is_polar": false, "nearest_neighbours_Å": {"Cu–S": 2.3, "Sc–S": 2.56, "Sr–S": 2.99}, "neighbours": {"Sr": "7 S at 2.99 to 3.12 Å", "Cu": "4 S (1 at 2.30, 2 at 2.36 and 1 at 2.42 Å), 2 Cu at 2.60 Å and 2 Sc at 3.09 Å [CuS₄ tetrahedron, angles 102 to 114°]", "Sc": "6 S (1 at 2.56, 2 at 2.61 and 3 at 2.62 Å) and 2 Cu at 3.09 Å [ScS₆ octahedron, angles 85 to 94°]", "S1": "1 Cu at 2.30 Å, 2 Sc at 2.61 Å and 3 Sr (2 at 3.06 and 1 at 3.12 Å)", "S2": "3 Sc at 2.62 Å and 2 Sr at 2.99 Å", "S3": "3 Cu (2 at 2.36 and 1 at 2.42 Å), 1 Sc at 2.56 Å and 2 Sr at 3.05 Å"}, "shortest_distances_of_other_pairs_Å": {"Sr–Cu": 3.33, "Sr–Sr": 3.82, "Sc–Sc": 3.82}, "lowest_mixture_of_other_formulas": [{"formula": "CuScS2", "space_group": "P3m1", "share_of_atoms": 0.667, "formation_energy_eV_per_atom": -1.493, "structure_is_from": "the Materials Project"}, {"formula": "SrS", "space_group": "Fm-3m", "share_of_atoms": 0.333, "formation_energy_eV_per_atom": -2.464, "structure_is_from": "the Materials Project"}], "energy_above_that_mixture_meV_per_atom": -30}, "measured": ["Measured on SrScCuS3 (Cmcm): band gap 2.24 eV (powder, diffuse reflectance)."], "structure": {"cell": {"a": 7.958, "b": 3.818, "c": 8.545, "beta": 105.77}, "sites": [["Sr", "2e", 0.2007, 0.25, 0.2438], ["Cu", "2e", 0.0856, 0.25, 0.5907], ["Sc", "2e", 0.6751, 0.25, 0.1612], ["S", "2e", 0.1097, 0.25, 0.8647], ["S", "2e", 0.5509, 0.25, 0.8436], ["S", "2e", 0.7725, 0.25, 0.4728]], "relaxed_in": "r²SCAN", "before_relaxation": {"source": "a calculated one from the Open Quantum Materials Database", "space_group": "P2_1/m", "cell": {"a": 7.939, "b": 3.823, "c": 8.579, "beta": 105.81}, "sites": [["Sr", "2e", 0.1996, 0.25, 0.2432], ["Cu", "2e", 0.0881, 0.25, 0.5914], ["Sc", "2e", 0.6743, 0.25, 0.1622], ["S", "2e", 0.1101, 0.25, 0.8649], ["S", "2e", 0.5527, 0.25, 0.8449], ["S", "2e", 0.7694, 0.25, 0.4736]]}}, "notes_on_the_results": {"notes": ["Through its 7 S, Sr shares faces with 2 Sr, edges with 2 Sr, 3 Cu and 4 Sc, and corners with 3 Cu and 6 Sc. Through its 4 S, Cu shares edges with 3 Sr, 2 Cu and 2 Sc, and corners with 3 Sr, 2 Cu (Cu–S–Cu 108°) and 1 Sc. Through its 6 S, Sc shares edges with 4 Sr, 2 Cu and 4 Sc, and corners with 6 Sr and 1 Cu.", "The formation energy is relative to fcc Sr (ferromagnetic in r²SCAN, unlike the real metal; the moments lower that metal by about 8 meV per Sr atom), fcc Cu, hcp Sc (ferromagnetic in r²SCAN, unlike the real metal; the moments lower that metal by about 40 meV per Sc atom) and orthorhombic S₈.", "The crystal lies 16 meV per atom above another structure of this formula, one from Alexandria in space group Cmcm. That structure has a formation energy of −1.863 eV per atom and 20.1 Å³ per atom, and is listed with 12 atoms in its primitive cell. On its own mesh of k-points, that structure's gap is 1.1 eV in r²SCAN.", "No moments survive from a start with parallel spins.", "The band gap is indirect, from Γ to the zone-boundary point k = (0, 0, 0.5). The least direct gap lies at Γ. Here k is in the reciprocal axes of the conventional cell."]}, "run_times": {"relaxation_and_ground_state": ["The learned potential PET-MAD, first guess at the structure, which DFT may not use (12 atoms): 13 s on 4 vCPUs (AMD EPYC).", "r²SCAN single point, 3 runs (12 atoms): from 12 s (36 k-points, spin-polarised) to 20 s (150 k-points) on 4 vCPUs (AMD EPYC), summing to 51 s.", "r²SCAN relaxation (12 atoms, 72 k-points, 5 steps): 10 s on 16 vCPUs (AMD EPYC).", "r²SCAN single point with band energies (12 atoms, 80 k-points, bands at 161 k-points): 13 s on 16 vCPUs (AMD EPYC).", "r²SCAN single point with band energies (12 atoms, 80 k-points, bands at 32 k-points): 15 s on 4 vCPUs (AMD EPYC).", "Together these used 11 vCPU-minutes."]}}